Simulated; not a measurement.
{"formula": "La2Sb2TeS", "space_group": "P4mm", "property": "plasma frequency and Fermi velocity", "method": {"name": "r²SCAN+rVV10", "program": "The DFT code and BoltzTraP2 26.3.1", "known_error": "In our tests on 28 metals, its plasma frequencies missed the measured ones by 13% in the median and were mostly too high, most of all in the magnets Fe and FeSn, at 1.7 and 2.6 times the measured."}, "caution": "Some of these results are doubtful; see the notes after them.", "structure": {"cell": {"a": 4.283, "c": 9.443}, "sites": [["La", "1a", 0, 0, 0], ["La", "1b", 0.5, 0.5, 0.4205], ["Sb", "2c", 0.5, 0, 0.7092], ["Te", "1a", 0, 0, 0.3344], ["S", "1b", 0.5, 0.5, 0.0747]], "relaxed_in": "r²SCAN+rVV10", "starting_structure": "a calculated one from the Open Quantum Materials Database"}, "values": {"plasma_frequency_eV": null, "rms_fermi_velocity_1e5_m_per_s": null, "resistivity_times_mean_free_path_1e-16_ohm_m2": null}, "ground_state": {"method": "r²SCAN+rVV10", "program": "dft", "energy_above_hull_meV_per_atom": 57, "magnetic_order": "none"}, "notes_on_the_results": {"notes": ["The sums over the Fermi surface are at 300 K, without spin–orbit coupling. The plasma frequency is Drude's, unscreened. All electrons are taken to have one mean free path λ, which isn't calculated. Correlations that make electrons heavier are left out. The figures below failed a check, so they are only a guide, and aren't given as values.", "The plasma frequency is 4.72 eV in the ab plane and 0.45 along c, with a root mean square of 3.86. The root-mean-square velocity is 11.9 × 10⁵ m/s. On their own k-mesh, these sums have 0.12 states per eV and atom at the Fermi level.", "The resistivity times λ is 29.0 × 10⁻¹⁶ Ω m² in the ab plane and 1600 along c, with a harmonic mean of 43.2. A product of over 999 isn't given as a value, since it is only rough, and the k-mesh's noise can make it far too low.", "These figures aren't settled: between the two densest k-meshes that were used, the lowest, the middle and the highest plasma frequency differ by 0.10, 0.62 and 0.62 eV, and their root mean square by 13%.", "These figures fail our check of the slopes at some points, where the interpolated ones are about 14% too shallow."]}, "run_times": {"this_property": ["r²SCAN+rVV10 single point with band energies, 2 runs (6 atoms, 128 k-points): 19 s (bands at 56 k-points) and 28 s (bands at 126 k-points) on 4 vCPUs (AMD EPYC).", "r²SCAN+rVV10 single point with band energies, 16 runs (6 atoms, 128 k-points): from 12 s (bands at 288 k-points) to 71 s (bands at 2,772 k-points) on 16 vCPUs, summing to 9.5 min.", "BoltzTraP2, band interpolation and Boltzmann transport, 5 runs (6 atoms): from 5 s (4 bands, 56 irreducible k-points) to 31 s (4 bands, 1,904 irreducible k-points) on 4 vCPUs (AMD EPYC), summing to 55 s.", "BoltzTraP2, band interpolation and Boltzmann transport, 2 runs (6 atoms, 4 bands): 2.3 min (5,060 irreducible k-points) and 17 min (13,860 irreducible k-points) on 32 vCPUs (AMD EPYC).", "Together these used 13 vCPU-hours."]}}